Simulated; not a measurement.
{"formula": "KH3Se2O6", "space_group": "Pbcn", "property": "the gap and the moments in a hybrid functional", "method": {"name": "a hybrid functional, starting from the crystal as relaxed in r²SCAN+rVV10", "program": "dft", "settings": {"hybrid": "r2SCANh"}, "run_in": "r²SCANh", "as_run": ["The DFT code calculated the crystal as relaxed in r²SCAN+rVV10, with no atom moved, in r²SCANh, which has 10% exact exchange at every range, with the rest of exchange and correlation from r²SCAN."], "in_general": "Bands and any moments are made self-consistent in the hybrid from the ground state's magnetic order, with atoms held and without spin–orbit coupling. The less a crystal screens, the more exact exchange it needs. In our tests against 125 nonmagnetic solids' measured gaps, HSE06 was mostly nearer where PBE0 gave under 5 eV, which averaged 0.5 too wide. PBE0 was nearer above. Beyond 6.5 eV both fell short. The DFT code gives the levels and the moments, and our own scripts find the band edges among them.", "caveats": ["In the real crystal, the H of each of the shortest hydrogen bonds lies in one of two places at random. Here it lies midway between them."]}, "notes": ["The DFT code calculated the crystal as relaxed in r²SCAN+rVV10, with no atom moved, in r²SCANh, which has 10% exact exchange at every range, with the rest of exchange and correlation from r²SCAN."], "values": {"band_gap_by_r²SCANh_in_eV": 5.87}, "structure": {"cell": {"a": 15.927, "b": 6.075, "c": 6.246}, "sites": [["K", "4c", 0, 0.1815, 0.25], ["H", "4c", 0, 0.62, 0.25], ["H", "8d", 0.1751, 0.0649, 0.5356], ["Se", "8d", 0.1505, 0.3208, 0.7971], ["O", "8d", 0.0638, 0.3894, 0.6443], ["O", "8d", 0.1124, 0.1091, 0.9359], ["O", "8d", 0.2103, 0.1889, 0.5973]], "relaxed_in": "r²SCAN+rVV10", "starting_structure": "a calculated one from the Materials Project"}, "notes_on_the_results": {"notes": ["Band gap (r²SCANh): 5.87 eV, direct, at Γ. r²SCAN+rVV10's own gap is 5.02 eV, and direct."]}, "run_times": {"this_calculation": ["r²SCANh single point with band energies (48 atoms, 12 k-points, bands at 6 k-points): 49 s on 16 vCPUs (AMD EPYC)."]}}